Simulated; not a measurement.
{"formula": "AmOBr", "space_group": "P4/nmm", "property": "plasma frequency and Fermi velocity", "method": {"name": "r²SCAN", "program": "The DFT code and BoltzTraP2 26.3.1", "known_error": "In our tests on 28 metals, its plasma frequencies missed the measured ones by 13% in the median and were mostly too high, most of all in the magnets Fe and FeSn, at 1.7 and 2.6 times the measured."}, "notes": ["BoltzTraP2 interpolated the bands from 6545 irreducible k-points. The sums over the Fermi surface are at 300 K, without spin–orbit coupling. The plasma frequency is Drude's, unscreened. All electrons are taken to have one mean free path λ, which isn't calculated. Correlations that make electrons heavier are left out.", "In reality an actinide's 5f bands are much changed by spin–orbit coupling and by correlation, which are left out, so these figures are only a rough guide wherever those bands reach the Fermi level.", "These are the figures of the magnetic order that is given, and can change much with that order.", "The remaining notes are on the crystal's structure and ground state.", "Nearly all the compounds of Am from which the hull is built are copies of like elements' compounds, so a missing competing phase is likelier than usual.", "A partly filled 5f shell has several states in r²SCAN, and a calculation can end in one that is up to 0.1 eV per atom above the lowest, with another gap and another ranking of the magnetic orders. In our tests against measurement, r²SCAN bound trivalent americium too weakly, by about 0.8 eV for each Am atom, and tetravalent by 0.4. So it can make americium divalent where it really isn't.", "The ground state's moments on americium are the spins alone, without the orbital moments that spin–orbit coupling brings. In trivalent americium, the usual kind, the orbital moment cancels the spin, so americium may really have no moment.", "r²SCAN can give a metal moments that are too large, or that the real one lacks, and can choose the wrong order."], "caution": "Some of these results are doubtful; see the notes after them.", "values": {"plasma_frequency_eV": 0.52, "rms_fermi_velocity_1e5_m_per_s": 0.92, "resistivity_times_mean_free_path_1e-16_ohm_m2": 183, "lowest_plasma_frequency_eV": 0.04, "highest_plasma_frequency_eV": 0.63, "resistivity_times_mean_free_path_along_best_axis_1e-16_ohm_m2": 122, "resistivity_times_mean_free_path_along_worst_axis_1e-16_ohm_m2": null, "spin_polarisation_of_current_percent": 100}, "structure": {"origin_choice": 2, "cell": {"a": 3.937, "c": 8.488}, "sites": [["Am", "2c", 0.25, 0.25, 0.1445], ["O", "2a", 0.75, 0.25, 0], ["Br", "2c", 0.25, 0.25, 0.6651]], "relaxed_in": "r²SCAN", "starting_structure": "a measured one from the Crystallography Open Database"}, "ground_state": {"method": "r²SCAN", "program": "dft", "energy_above_hull_meV_per_atom": 0, "magnetic_order": "ferromagnetic", "kind_of_order_is_decided_in_this_method": false}, "notes_on_the_results": {"notes": ["The plasma frequency is 0.63 eV in the ab plane and 0.04 along c, with a root mean square of 0.52.", "The resistivity times λ is 122 × 10⁻¹⁶ Ω m² in the ab plane and 19000 along c, with a harmonic mean of 183. A product of over 999 isn't given as a value, since it is only rough, and the k-mesh's noise can make it far too low.", "The mean plasma frequency is 0.52 eV for the majority spin and 0.00 eV for the minority spin, which add in squares. In these sums the two spins have 0.27 and 0.00 states per eV and atom. With one relaxation time, the current's spin polarisation is 100%, in favour of the majority spin.", "A plasma frequency under 0.2 eV may be mostly the k-mesh's noise.", "The remaining notes are on the crystal's structure and ground state.", "Its volume ends 9% larger and its cell's c ends 11% longer than in the measured structure from which it began, which is beyond the usual error.", "The magnetic order is undecided, since the lowest states are too close to rank with confidence.", "r²SCAN puts the filled 5f levels of americium too high and the empty ones too low, which can close a gap, and then makes its magnetic order unreliable. Such salts are usually insulators, so the real crystal may well have a gap.", "Spin–orbit coupling takes the ground state's density of states at the Fermi level from 0.31 to 1.14 per eV per atom. So large a change may come from a sharp peak, and is then unreliable."]}, "run_times": {"this_property": ["r²SCAN single point with band energies, 22 runs (6 atoms, 648 k-points, spin-polarised): from 20 s (bands at 72 k-points) to 49 s (bands at 727 k-points) on 16 vCPUs (AMD EPYC), summing to 13 min.", "BoltzTraP2, band interpolation and Boltzmann transport, 5 runs (6 atoms, 6 bands): from 4 s (72 irreducible k-points) to 39 s (2,400 irreducible k-points) on 4 vCPUs (Intel Xeon), summing to 59 s.", "BoltzTraP2, band interpolation and Boltzmann transport (6 atoms, 6 bands, 6,545 irreducible k-points): 3.2 min on 32 vCPUs (AMD EPYC).", "Together these used 5.1 vCPU-hours."]}}